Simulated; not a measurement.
{"material": "amorphous Ti₀.₇Ta₀.₃O₁.₅₆N₀.₃₉ on 4H-SiC", "family": "amorphous insulators on GaN and silicon carbide", "design": {"channel": "4H-SiC", "host": "Ti", "guest": "Ta", "share": 0.3, "nitrogen": 0.2}, "what": "one periodic stack of amorphous Ti₀.₇Ta₀.₃O₁.₅₆N₀.₃₉ and 4H-SiC(0001), with two interfaces", "formula": "Ta10Ti23C120H24N14O62Si120", "method": "Quenched from the melt with the learned potential PET-MAD, and partly relaxed in r²SCAN with the channel's inner planes held. The barriers use this stack's line-up, HSE06 edges for the channel, and dielectric-dependent PBE0 edges for the vibrating glass. The channel is two mirrored halves, whose backs are capped with hydrogen and face each other across a gap.", "check_against_measurements": {"summary": "Barriers for holes were compared with 18 photoemission values from three groups, mostly of simple oxides on GaN. A change of insulator within one group's values was 0.63 eV off, against 1.03 eV for predicting no change, but among the metal oxides alone it was hardly better than predicting no change. Barriers for electrons failed the same check (1.6 eV off, no better than no change), and oxynitrides, the interface's own dipole and the other properties are unchecked.", "properties": {"barrier for holes": {"bar": "missed, with an error in a change of 0.63 eV, where 0.5 was allowed and predicting no change gives 1.03", "least_change_taken_as_resolved": "0.65 eV"}}, "failed": {"barrier for electrons": "an error in a change of 1.63 eV, against a bar of 0.50 and 1.60 for predicting no change"}}, "known_limit": "Against 12 measured cases on GaN and SiC, ten of this method's conduction edges were within about 0.8 eV, as often high as low. MgO's was about 3 eV too low, and that of an oxide of Al and Ti 1.5 eV too high. So a change in the barrier for electrons between insulators was no better than predicting none.", "caveats": ["By our own rule, a cell is partly crystallised if its cations' strongest Bragg peak is over half a perfect crystal's. Glassy ones have 0.15 to 0.4 of it, and some lie between.", "The hybrid's gaps of these glasses can miss those of real films by about 2 eV either way. Silica's is 9.9 eV against a measured 8.9 (Afanas'ev and Stesmans, 2000), and MgO's barriers on GaN are 2.3 eV for holes and 0.1 for electrons, against a measured 1.2 and 2.8 (Supardan and colleagues, 2019)."], "quench_ps": 14.1, "partly_crystallised": false, "strongest_bragg_peak_of_the_cations": 0.309, "barriers_ev": {"electrons": -0.511, "holes": 1.134}, "r2scan_gap_at_one_k_point_ev": 1.462, "largest_force_left_ev_angstrom": 0.088, "structure_from_learned_potential": {"lattice_angstrom": [[9.228, 5.328, 0.0], [-9.228, 5.328, 0.0], [0.0, 0.0, 45.613]], "sites_fractional": [["Si", 0.0027, 0.5023, 0.6021], ["Si", 0.1695, 0.8367, 0.6009], ["Si", 0.0013, 0.0054, 0.6025], ["Si", 0.1641, 0.335, 0.6018], ["Si", 0.3334, 0.6712, 0.6003], ["Si", 0.3354, 0.1702, 0.6002], ["Si", 0.5002, 0.5015, 0.6002], ["Si", 0.6667, 0.8379, 0.6004], ["Si", 0.501, 0.0045, 0.6008], ["Si", 0.6669, 0.3354, 0.6001], ["Si", 0.8337, 0.67, 0.6023], ["Si", 0.8356, 0.1696, 0.6005], ["C", 0.1677, 0.6704, 0.5869], ["C", 0.3342, 0.0032, 0.5868], ["C", 0.1678, 0.1696, 0.5875], ["C", 0.3321, 0.5025, 0.5874], ["C", 0.5001, 0.837, 0.5867], ["C", 0.5011, 0.336, 0.5862], ["C", 0.668, 0.6701, 0.5875], ["C", 0.8348, 0.0015, 0.5869], ["C", 0.6682, 0.1692, 0.5868], ["C", 0.8345, 0.5037, 0.5883], ["C", 0.0011, 0.8367, 0.5888], ["C", 0.0004, 0.3353, 0.5868], ["Si", 0.1668, 0.6671, 0.5457], ["Si", 0.3334, 0.0004, 0.5456], ["Si", 0.1665, 0.1671, 0.546], ["Si", 0.3325, 0.5002, 0.5459], ["Si", 0.4999, 0.834, 0.5455], ["Si", 0.5, 0.3336, 0.5453], ["Si", 0.6672, 0.6673, 0.5459], ["Si", 0.8338, 0.0003, 0.5457], ["Si", 0.667, 0.167, 0.5456], ["Si", 0.8337, 0.5008, 0.5462], ["Si", 0.0, 0.8339, 0.5464], ["Si", 0.0002, 0.3337, 0.5458], ["C", 0.1667, 0.5, 0.5319], ["C", 0.3333, 0.8333, 0.5319], ["C", 0.1667, 1.0, 0.5319], ["C", 0.3333, 0.3333, 0.5319], ["C", 0.5, 0.6667, 0.5319], ["C", 0.5, 0.1667, 0.5319], ["C", 0.6667, 0.5, 0.5319], ["C", 0.8333, 0.8333, 0.5319], ["C", 0.6667, 1.0, 0.5319], ["C", 0.8333, 0.3333, 0.5319], ["C", 0.0, 0.6667, 0.5319], ["C", 0.0, 0.1667, 0.5319], ["Si", 0.1667, 0.5, 0.4904], ["Si", 0.3333, 0.8333, 0.4904], ["Si", 0.1667, 1.0, 0.4904], ["Si", 0.3333, 0.3333, 0.4904], ["Si", 0.5, 0.6667, 0.4904], ["Si", 0.5, 0.1667, 0.4904], ["Si", 0.6667, 0.5, 0.4904], ["Si", 0.8333, 0.8333, 0.4904], ["Si", 0.6667, 1.0, 0.4904], ["Si", 0.8333, 0.3333, 0.4904], ["Si", 0.0, 0.6667, 0.4904], ["Si", 0.0, 0.1667, 0.4904], ["C", 0.1667, 0.6667, 0.4766], ["C", 0.3333, 0.0, 0.4766], ["C", 0.1667, 0.1667, 0.4766], ["C", 0.3333, 0.5, 0.4766], ["C", 0.5, 0.8333, 0.4766], ["C", 0.5, 0.3333, 0.4766], ["C", 0.6667, 0.6667, 0.4766], ["C", 0.8333, 0.0, 0.4766], ["C", 0.6667, 0.1667, 0.4766], ["C", 0.8333, 0.5, 0.4766], ["C", 0.0, 0.8333, 0.4766], ["C", 0.0, 0.3333, 0.4766], ["Si", 0.1667, 0.6667, 0.4352], ["Si", 0.3333, 0.0, 0.4352], ["Si", 0.1667, 0.1667, 0.4352], ["Si", 0.3333, 0.5, 0.4352], ["Si", 0.5, 0.8333, 0.4352], ["Si", 0.5, 0.3333, 0.4352], ["Si", 0.6667, 0.6667, 0.4352], ["Si", 0.8333, 0.0, 0.4352], ["Si", 0.6667, 0.1667, 0.4352], ["Si", 0.8333, 0.5, 0.4352], ["Si", 0.0, 0.8333, 0.4352], ["Si", 0.0, 0.3333, 0.4352], ["C", 1.0, 0.5, 0.4215], ["C", 0.1667, 0.8333, 0.4215], ["C", 0.0, 0.0, 0.4215], ["C", 0.1667, 0.3333, 0.4215], ["C", 0.3333, 0.6667, 0.4215], ["C", 0.3333, 0.1667, 0.4215], ["C", 0.5, 0.5, 0.4215], ["C", 0.6667, 0.8333, 0.4215], ["C", 0.5, 1.0, 0.4215], ["C", 0.6667, 0.3333, 0.4215], ["C", 0.8333, 0.6667, 0.4215], ["C", 0.8333, 0.1667, 0.4215], ["Si", 1.0, 0.5, 0.38], ["Si", 0.1667, 0.8333, 0.38], ["Si", 0.0, 0.0, 0.38], ["Si", 0.1667, 0.3333, 0.38], ["Si", 0.3333, 0.6667, 0.38], ["Si", 0.3333, 0.1667, 0.38], ["Si", 0.5, 0.5, 0.38], ["Si", 0.6667, 0.8333, 0.38], ["Si", 0.5, 1.0, 0.38], ["Si", 0.6667, 0.3333, 0.38], ["Si", 0.8333, 0.6667, 0.38], ["Si", 0.8333, 0.1667, 0.38], ["C", 0.1667, 0.6667, 0.3662], ["C", 0.3333, 0.0, 0.3662], ["C", 0.1667, 0.1667, 0.3662], ["C", 0.3333, 0.5, 0.3662], ["C", 0.5, 0.8333, 0.3662], ["C", 0.5, 0.3333, 0.3662], ["C", 0.6667, 0.6667, 0.3662], ["C", 0.8333, 0.0, 0.3662], ["C", 0.6667, 0.1667, 0.3662], ["C", 0.8333, 0.5, 0.3662], ["C", 0.0, 0.8333, 0.3662], ["C", 0.0, 0.3333, 0.3662], ["H", 0.1667, 0.6667, 0.3427], ["H", 0.3333, 0.0, 0.3427], ["H", 0.1667, 0.1667, 0.3427], ["H", 0.3333, 0.5, 0.3427], ["H", 0.5, 0.8333, 0.3427], ["H", 0.5, 0.3333, 0.3427], ["H", 0.6667, 0.6667, 0.3427], ["H", 0.8333, 0.0, 0.3427], ["H", 0.6667, 0.1667, 0.3427], ["H", 0.8333, 0.5, 0.3427], ["H", 0.0, 0.8333, 0.3427], ["H", 0.0, 0.3333, 0.3427], ["Si", 0.9969, 0.4985, 0.0012], ["Si", 0.1641, 0.8348, 0.9992], ["Si", 0.9985, 0.0009, 0.0014], ["Si", 0.1657, 0.3356, 0.0004], ["Si", 0.3293, 0.6663, 0.0005], ["Si", 0.3316, 0.1677, 0.9993], ["Si", 0.4982, 0.5053, 0.9991], ["Si", 0.6637, 0.8332, 0.0033], ["Si", 0.5036, 0.0002, 0.9992], ["Si", 0.6656, 0.336, 0.0], ["Si", 0.8278, 0.6668, 0.9995], ["Si", 0.833, 0.1666, 0.0008], ["C", 0.1633, 0.6682, 0.0134], ["C", 0.3347, 0.0009, 0.0124], ["C", 0.1663, 0.1687, 0.0139], ["C", 0.3313, 0.5005, 0.0142], ["C", 0.496, 0.8331, 0.0146], ["C", 0.4978, 0.3355, 0.0125], ["C", 0.6643, 0.6661, 0.0148], ["C", 0.8329, 0.0016, 0.0149], ["C", 0.6668, 0.1688, 0.0134], ["C", 0.8315, 0.5021, 0.0136], ["C", 0.997, 0.8323, 0.0136], ["C", 0.9985, 0.3323, 0.0144], ["Si", 0.1661, 0.6673, 0.055], ["Si", 0.3338, 0.0001, 0.0545], ["Si", 0.167, 0.1674, 0.0552], ["Si", 0.3332, 0.5, 0.0553], ["Si", 0.4987, 0.8332, 0.0556], ["Si", 0.4993, 0.3338, 0.0546], ["Si", 0.6662, 0.666, 0.0556], ["Si", 0.8337, 0.0007, 0.0559], ["Si", 0.6666, 0.167, 0.0551], ["Si", 0.8329, 0.5006, 0.0551], ["Si", 0.9993, 0.8327, 0.0551], ["Si", 0.9998, 0.3329, 0.0555], ["C", 0.1667, 0.5, 0.0689], ["C", 0.3333, 0.8333, 0.0689], ["C", 0.1667, 1.0, 0.0689], ["C", 0.3333, 0.3333, 0.0689], ["C", 0.5, 0.6667, 0.0689], ["C", 0.5, 0.1667, 0.0689], ["C", 0.6667, 0.5, 0.0689], ["C", 0.8333, 0.8333, 0.0689], ["C", 0.6667, 1.0, 0.0689], ["C", 0.8333, 0.3333, 0.0689], ["C", 0.0, 0.6667, 0.0689], ["C", 0.0, 0.1667, 0.0689], ["Si", 0.1667, 0.5, 0.1104], ["Si", 0.3333, 0.8333, 0.1104], ["Si", 0.1667, 1.0, 0.1104], ["Si", 0.3333, 0.3333, 0.1104], ["Si", 0.5, 0.6667, 0.1104], ["Si", 0.5, 0.1667, 0.1104], ["Si", 0.6667, 0.5, 0.1104], ["Si", 0.8333, 0.8333, 0.1104], ["Si", 0.6667, 1.0, 0.1104], ["Si", 0.8333, 0.3333, 0.1104], ["Si", 0.0, 0.6667, 0.1104], ["Si", 0.0, 0.1667, 0.1104], ["C", 0.1667, 0.6667, 0.1242], ["C", 0.3333, 0.0, 0.1242], ["C", 0.1667, 0.1667, 0.1242], ["C", 0.3333, 0.5, 0.1242], ["C", 0.5, 0.8333, 0.1242], ["C", 0.5, 0.3333, 0.1242], ["C", 0.6667, 0.6667, 0.1242], ["C", 0.8333, 0.0, 0.1242], ["C", 0.6667, 0.1667, 0.1242], ["C", 0.8333, 0.5, 0.1242], ["C", 0.0, 0.8333, 0.1242], ["C", 0.0, 0.3333, 0.1242], ["Si", 0.1667, 0.6667, 0.1656], ["Si", 0.3333, 0.0, 0.1656], ["Si", 0.1667, 0.1667, 0.1656], ["Si", 0.3333, 0.5, 0.1656], ["Si", 0.5, 0.8333, 0.1656], ["Si", 0.5, 0.3333, 0.1656], ["Si", 0.6667, 0.6667, 0.1656], ["Si", 0.8333, 0.0, 0.1656], ["Si", 0.6667, 0.1667, 0.1656], ["Si", 0.8333, 0.5, 0.1656], ["Si", 0.0, 0.8333, 0.1656], ["Si", 0.0, 0.3333, 0.1656], ["C", 1.0, 0.5, 0.1793], ["C", 0.1667, 0.8333, 0.1793], ["C", 0.0, 0.0, 0.1793], ["C", 0.1667, 0.3333, 0.1793], ["C", 0.3333, 0.6667, 0.1793], ["C", 0.3333, 0.1667, 0.1793], ["C", 0.5, 0.5, 0.1793], ["C", 0.6667, 0.8333, 0.1793], ["C", 0.5, 1.0, 0.1793], ["C", 0.6667, 0.3333, 0.1793], ["C", 0.8333, 0.6667, 0.1793], ["C", 0.8333, 0.1667, 0.1793], ["Si", 1.0, 0.5, 0.2208], ["Si", 0.1667, 0.8333, 0.2208], ["Si", 0.0, 0.0, 0.2208], ["Si", 0.1667, 0.3333, 0.2208], ["Si", 0.3333, 0.6667, 0.2208], ["Si", 0.3333, 0.1667, 0.2208], ["Si", 0.5, 0.5, 0.2208], ["Si", 0.6667, 0.8333, 0.2208], ["Si", 0.5, 1.0, 0.2208], ["Si", 0.6667, 0.3333, 0.2208], ["Si", 0.8333, 0.6667, 0.2208], ["Si", 0.8333, 0.1667, 0.2208], ["C", 0.1667, 0.6667, 0.2346], ["C", 0.3333, 0.0, 0.2346], ["C", 0.1667, 0.1667, 0.2346], ["C", 0.3333, 0.5, 0.2346], ["C", 0.5, 0.8333, 0.2346], ["C", 0.5, 0.3333, 0.2346], ["C", 0.6667, 0.6667, 0.2346], ["C", 0.8333, 0.0, 0.2346], ["C", 0.6667, 0.1667, 0.2346], ["C", 0.8333, 0.5, 0.2346], ["C", 0.0, 0.8333, 0.2346], ["C", 0.0, 0.3333, 0.2346], ["H", 0.1667, 0.6667, 0.2581], ["H", 0.3333, 0.0, 0.2581], ["H", 0.1667, 0.1667, 0.2581], ["H", 0.3333, 0.5, 0.2581], ["H", 0.5, 0.8333, 0.2581], ["H", 0.5, 0.3333, 0.2581], ["H", 0.6667, 0.6667, 0.2581], ["H", 0.8333, 0.0, 0.2581], ["H", 0.6667, 0.1667, 0.2581], ["H", 0.8333, 0.5, 0.2581], ["H", 0.0, 0.8333, 0.2581], ["H", 0.0, 0.3333, 0.2581], ["O", 0.3668, 0.5089, 0.7994], ["O", 0.1582, 0.8508, 0.9632], ["Ti", 0.7191, 0.419, 0.928], ["Ti", 0.6823, 0.9914, 0.9429], ["Ta", 0.9977, 0.1595, 0.6672], ["Ta", 0.4406, 0.3869, 0.8114], ["O", 0.0098, 0.0047, 0.9655], ["Ta", 0.5626, 0.7756, 0.719], ["O", 0.5213, 0.1061, 0.8551], ["O", 0.1409, 0.4831, 0.7655], ["O", 0.1324, 0.6416, 0.8099], ["Ti", 0.1381, 0.4923, 0.6643], ["O", 0.32, 0.1997, 0.7987], ["O", 0.8549, 0.3706, 0.9167], ["N", 0.4936, 0.6962, 0.9164], ["O", 0.7903, 0.4792, 0.6881], ["O", 0.8168, 0.2637, 0.8623], ["N", 0.4837, 0.2185, 0.7417], ["O", 0.056, 0.7454, 0.7605], ["O", 0.1619, 0.348, 0.9639], ["Ti", 0.0302, 0.5707, 0.7753], ["N", 0.4969, 0.5316, 0.9616], ["O", 0.631, 0.9596, 0.7334], ["O", 0.9126, 0.4646, 0.7387], ["O", 0.3566, 0.9603, 0.8054], ["N", 0.1586, 0.327, 0.6398], ["O", 0.1987, 0.0489, 0.7437], ["O", 0.6161, 0.0079, 0.9024], ["O", 0.6373, 0.9508, 0.8212], ["O", 0.3508, 0.1791, 0.6364], ["Ta", 0.5297, 0.0728, 0.7236], ["N", 0.4989, 0.4076, 0.8507], ["O", 0.4977, 0.8336, 0.6833], ["Ta", 0.5302, 0.5319, 0.8819], ["O", 0.8041, 0.6606, 0.9634], ["N", 0.0228, 0.5051, 0.6383], ["Ta", 0.326, 0.5256, 0.7584], ["O", 0.558, 0.6722, 0.7572], ["N", 0.4927, 0.5009, 0.6375], ["O", 0.0038, 0.0213, 0.6382], ["O", 0.8514, 0.4534, 0.792], ["O", 0.9656, 0.2057, 0.9068], ["O", 0.5835, 0.2811, 0.9059], ["Ti", 0.0301, 0.8646, 0.7376], ["Ti", 0.5111, 0.1854, 0.6587], ["Ti", 0.5099, 0.8113, 0.8844], ["O", 0.3124, 0.1555, 0.9632], ["N", 0.3483, 0.5087, 0.6816], ["Ti", 0.3181, 0.2187, 0.7193], ["O", 0.3402, 0.7584, 0.8669], ["O", 0.189, 0.8429, 0.637], ["O", 0.1419, 0.4358, 0.854], ["O", 0.0968, 0.0104, 0.9079], ["O", 0.447, 0.2865, 0.6872], ["O", 0.5857, 0.1959, 0.7907], ["Ti", 0.1745, 0.6204, 0.8471], ["O", 0.5373, 0.0024, 0.9636], ["O", 0.6866, 0.5687, 0.9092], ["Ti", 0.7286, 0.8559, 0.8344], ["O", 0.3613, 0.4175, 0.9043], ["O", 0.3178, 0.655, 0.9652], ["Ti", 0.9397, 0.0268, 0.8961], ["N", 0.6686, 0.843, 0.9664], ["Ti", 0.9929, 0.3857, 0.8795], ["Ti", 0.3623, 0.0768, 0.7732], ["Ti", 0.6704, 0.6997, 0.9421], ["Ta", 0.7105, 0.376, 0.7616], ["Ti", 0.6856, 0.0165, 0.6591], ["O", 0.3647, 0.6761, 0.7313], ["O", 0.6064, 0.4617, 0.7887], ["Ti", 0.5372, 0.0514, 0.8177], ["O", 0.7238, 0.2268, 0.7377], ["N", 0.6531, 0.6904, 0.6928], ["Ta", 0.3406, 0.5302, 0.9367], ["O", 0.786, 0.8986, 0.9179], ["O", 0.6531, 0.8411, 0.6364], ["O", 0.1684, 0.1829, 0.6902], ["O", 0.1945, 0.6775, 0.6854], ["O", 0.1435, 0.4749, 0.9172], ["N", 0.9936, 0.3291, 0.689], ["O", 0.8827, 0.9761, 0.8583], ["Ti", 0.0003, 0.3482, 0.9407], ["O", 0.9877, 0.4766, 0.9658], ["O", 0.6668, 0.3436, 0.9642], ["Ti", 0.3335, 0.3525, 0.6616], ["Ti", 0.6502, 0.1812, 0.8832], ["O", 0.3869, 0.9453, 0.7496], ["Ti", 0.8475, 0.3511, 0.7048], ["Ti", 0.1549, 0.0045, 0.9451], ["O", 0.8308, 0.6777, 0.6388], ["Ti", 0.4977, 0.65, 0.6601], ["O", 0.32, 0.3665, 0.7409], ["O", 0.3742, 0.0043, 0.6914], ["O", 0.7589, 0.7484, 0.8077], ["O", 0.3426, 0.6844, 0.6372], ["O", 0.0214, 0.567, 0.8714], ["O", 0.8643, 0.8474, 0.752], ["Ta", 0.8073, 0.657, 0.6798], ["O", 0.6536, 0.1648, 0.6856], ["O", 0.8207, 0.0171, 0.6856], ["N", 0.5903, 0.7201, 0.8614], ["O", 0.6489, 0.3218, 0.636], ["Ta", 0.3188, 0.8397, 0.665], ["N", 0.8345, 0.1519, 0.6378], ["O", 0.8356, 0.1595, 0.9637], ["Ti", 0.7245, 0.6795, 0.7698], ["N", 0.499, 0.0104, 0.639], ["O", 0.7357, 0.5511, 0.744], ["O", 0.9737, 0.7945, 0.6996]]}, "structure_after_r2scan": {"lattice_angstrom": [[9.228, 5.328, 0.0], [-9.228, 5.328, 0.0], [0.0, 0.0, 45.613]], "sites_fractional": [["Si", 0.0033, 0.4999, 0.6018], ["Si", 0.1703, 0.8344, 0.6007], ["Si", 0.0023, 0.0028, 0.6018], ["Si", 0.1657, 0.3329, 0.6018], ["Si", 0.3348, 0.6693, 0.6], ["Si", 0.3362, 0.1681, 0.6001], ["Si", 0.5007, 0.4988, 0.5997], ["Si", 0.6674, 0.8354, 0.5999], ["Si", 0.5015, 0.0018, 0.6005], ["Si", 0.6673, 0.3327, 0.5997], ["Si", 0.8345, 0.6675, 0.6018], ["Si", 0.8359, 0.1668, 0.6002], ["C", 0.1684, 0.6683, 0.5868], ["C", 0.3345, 0.0012, 0.5868], ["C", 0.1688, 0.1678, 0.5875], ["C", 0.3329, 0.5007, 0.5873], ["C", 0.501, 0.8349, 0.5865], ["C", 0.5017, 0.3338, 0.586], ["C", 0.6687, 0.668, 0.5875], ["C", 0.8353, 0.9993, 0.5867], ["C", 0.6688, 0.1671, 0.5867], ["C", 0.8349, 0.5014, 0.5882], ["C", 0.0019, 0.8344, 0.5887], ["C", 0.0012, 0.3333, 0.5869], ["Si", 0.167, 0.6668, 0.5457], ["Si", 0.3335, 0.0001, 0.5455], ["Si", 0.1668, 0.1669, 0.5459], ["Si", 0.3325, 0.4998, 0.5458], ["Si", 0.4999, 0.8338, 0.5454], ["Si", 0.5001, 0.3333, 0.5452], ["Si", 0.6673, 0.6669, 0.5458], ["Si", 0.8338, 0.9998, 0.5456], ["Si", 0.667, 0.1665, 0.5455], ["Si", 0.8337, 0.5002, 0.5461], ["Si", 0.0002, 0.8335, 0.5463], ["Si", 0.0003, 0.3332, 0.5458], ["C", 0.1667, 0.5, 0.5319], ["C", 0.3333, 0.8333, 0.5319], ["C", 0.1667, 1.0, 0.5319], ["C", 0.3333, 0.3333, 0.5319], ["C", 0.5, 0.6667, 0.5319], ["C", 0.5, 0.1667, 0.5319], ["C", 0.6667, 0.5, 0.5319], ["C", 0.8333, 0.8333, 0.5319], ["C", 0.6667, 1.0, 0.5319], ["C", 0.8333, 0.3333, 0.5319], ["C", 0.0, 0.6667, 0.5319], ["C", 0.0, 0.1667, 0.5319], ["Si", 0.1667, 0.5, 0.4904], ["Si", 0.3333, 0.8333, 0.4904], ["Si", 0.1667, 1.0, 0.4904], ["Si", 0.3333, 0.3333, 0.4904], ["Si", 0.5, 0.6667, 0.4904], ["Si", 0.5, 0.1667, 0.4904], ["Si", 0.6667, 0.5, 0.4904], ["Si", 0.8333, 0.8333, 0.4904], ["Si", 0.6667, 1.0, 0.4904], ["Si", 0.8333, 0.3333, 0.4904], ["Si", 0.0, 0.6667, 0.4904], ["Si", 0.0, 0.1667, 0.4904], ["C", 0.1667, 0.6667, 0.4766], ["C", 0.3333, 0.0, 0.4766], ["C", 0.1667, 0.1667, 0.4766], ["C", 0.3333, 0.5, 0.4766], ["C", 0.5, 0.8333, 0.4766], ["C", 0.5, 0.3333, 0.4766], ["C", 0.6667, 0.6667, 0.4766], ["C", 0.8333, 0.0, 0.4766], ["C", 0.6667, 0.1667, 0.4766], ["C", 0.8333, 0.5, 0.4766], ["C", 0.0, 0.8333, 0.4766], ["C", 0.0, 0.3333, 0.4766], ["Si", 0.1667, 0.6667, 0.4352], ["Si", 0.3333, 0.0, 0.4352], ["Si", 0.1667, 0.1667, 0.4352], ["Si", 0.3333, 0.5, 0.4352], ["Si", 0.5, 0.8333, 0.4352], ["Si", 0.5, 0.3333, 0.4352], ["Si", 0.6667, 0.6667, 0.4352], ["Si", 0.8333, 0.0, 0.4352], ["Si", 0.6667, 0.1667, 0.4352], ["Si", 0.8333, 0.5, 0.4352], ["Si", 0.0, 0.8333, 0.4352], ["Si", 0.0, 0.3333, 0.4352], ["C", 1.0, 0.5, 0.4215], ["C", 0.1667, 0.8333, 0.4215], ["C", 0.0, 0.0, 0.4215], ["C", 0.1667, 0.3333, 0.4215], ["C", 0.3333, 0.6667, 0.4215], ["C", 0.3333, 0.1667, 0.4215], ["C", 0.5, 0.5, 0.4215], ["C", 0.6667, 0.8333, 0.4215], ["C", 0.5, 1.0, 0.4215], ["C", 0.6667, 0.3333, 0.4215], ["C", 0.8333, 0.6667, 0.4215], ["C", 0.8333, 0.1667, 0.4215], ["Si", 1.0, 0.5, 0.38], ["Si", 0.1667, 0.8333, 0.38], ["Si", 0.0, 0.0, 0.38], ["Si", 0.1667, 0.3333, 0.38], ["Si", 0.3333, 0.6667, 0.38], ["Si", 0.3333, 0.1667, 0.38], ["Si", 0.5, 0.5, 0.38], ["Si", 0.6667, 0.8333, 0.38], ["Si", 0.5, 1.0, 0.38], ["Si", 0.6667, 0.3333, 0.38], ["Si", 0.8333, 0.6667, 0.38], ["Si", 0.8333, 0.1667, 0.38], ["C", 0.1667, 0.6667, 0.3662], ["C", 0.3333, 0.0, 0.3662], ["C", 0.1667, 0.1667, 0.3662], ["C", 0.3333, 0.5, 0.3662], ["C", 0.5, 0.8333, 0.3662], ["C", 0.5, 0.3333, 0.3662], ["C", 0.6667, 0.6667, 0.3662], ["C", 0.8333, 0.0, 0.3662], ["C", 0.6667, 0.1667, 0.3662], ["C", 0.8333, 0.5, 0.3662], ["C", 0.0, 0.8333, 0.3662], ["C", 0.0, 0.3333, 0.3662], ["H", 0.1667, 0.6667, 0.3427], ["H", 0.3333, 0.0, 0.3427], ["H", 0.1667, 0.1667, 0.3427], ["H", 0.3333, 0.5, 0.3427], ["H", 0.5, 0.8333, 0.3427], ["H", 0.5, 0.3333, 0.3427], ["H", 0.6667, 0.6667, 0.3427], ["H", 0.8333, 0.0, 0.3427], ["H", 0.6667, 0.1667, 0.3427], ["H", 0.8333, 0.5, 0.3427], ["H", 0.0, 0.8333, 0.3427], ["H", 0.0, 0.3333, 0.3427], ["Si", 0.9966, 0.4962, 0.0005], ["Si", 0.1641, 0.8328, 0.9992], ["Si", 0.9988, 0.9992, 0.0012], ["Si", 0.1651, 0.3327, 0.0008], ["Si", 0.3289, 0.6632, 0.9996], ["Si", 0.3312, 0.1654, 0.9992], ["Si", 0.4982, 0.5021, 0.9993], ["Si", 0.6632, 0.831, 0.0026], ["Si", 0.5029, 0.9983, 0.9993], ["Si", 0.6652, 0.3336, 0.9998], ["Si", 0.8287, 0.6664, 0.9997], ["Si", 0.8323, 0.1644, 0.001], ["C", 0.1634, 0.6659, 0.0129], ["C", 0.3346, 0.9992, 0.0124], ["C", 0.1662, 0.1666, 0.014], ["C", 0.3311, 0.4986, 0.0141], ["C", 0.4953, 0.8306, 0.0141], ["C", 0.4979, 0.333, 0.0125], ["C", 0.6643, 0.6649, 0.0148], ["C", 0.8325, 0.9994, 0.0146], ["C", 0.6664, 0.167, 0.0134], ["C", 0.8316, 0.5003, 0.0133], ["C", 0.9976, 0.8314, 0.0137], ["C", 0.9981, 0.3306, 0.0144], ["Si", 0.1661, 0.6668, 0.0548], ["Si", 0.3339, 0.9997, 0.0545], ["Si", 0.1669, 0.167, 0.0552], ["Si", 0.3331, 0.4997, 0.0552], ["Si", 0.4984, 0.8325, 0.0553], ["Si", 0.4993, 0.3333, 0.0546], ["Si", 0.666, 0.6659, 0.0556], ["Si", 0.8336, 0.0001, 0.0557], ["Si", 0.6665, 0.1667, 0.0551], ["Si", 0.833, 0.5003, 0.0549], ["Si", 0.9993, 0.8325, 0.0551], ["Si", 0.9996, 0.3325, 0.0555], ["C", 0.1667, 0.5, 0.0689], ["C", 0.3333, 0.8333, 0.0689], ["C", 0.1667, 1.0, 0.0689], ["C", 0.3333, 0.3333, 0.0689], ["C", 0.5, 0.6667, 0.0689], ["C", 0.5, 0.1667, 0.0689], ["C", 0.6667, 0.5, 0.0689], ["C", 0.8333, 0.8333, 0.0689], ["C", 0.6667, 1.0, 0.0689], ["C", 0.8333, 0.3333, 0.0689], ["C", 0.0, 0.6667, 0.0689], ["C", 0.0, 0.1667, 0.0689], ["Si", 0.1667, 0.5, 0.1104], ["Si", 0.3333, 0.8333, 0.1104], ["Si", 0.1667, 1.0, 0.1104], ["Si", 0.3333, 0.3333, 0.1104], ["Si", 0.5, 0.6667, 0.1104], ["Si", 0.5, 0.1667, 0.1104], ["Si", 0.6667, 0.5, 0.1104], ["Si", 0.8333, 0.8333, 0.1104], ["Si", 0.6667, 1.0, 0.1104], ["Si", 0.8333, 0.3333, 0.1104], ["Si", 0.0, 0.6667, 0.1104], ["Si", 0.0, 0.1667, 0.1104], ["C", 0.1667, 0.6667, 0.1242], ["C", 0.3333, 0.0, 0.1242], ["C", 0.1667, 0.1667, 0.1242], ["C", 0.3333, 0.5, 0.1242], ["C", 0.5, 0.8333, 0.1242], ["C", 0.5, 0.3333, 0.1242], ["C", 0.6667, 0.6667, 0.1242], ["C", 0.8333, 0.0, 0.1242], ["C", 0.6667, 0.1667, 0.1242], ["C", 0.8333, 0.5, 0.1242], ["C", 0.0, 0.8333, 0.1242], ["C", 0.0, 0.3333, 0.1242], ["Si", 0.1667, 0.6667, 0.1656], ["Si", 0.3333, 0.0, 0.1656], ["Si", 0.1667, 0.1667, 0.1656], ["Si", 0.3333, 0.5, 0.1656], ["Si", 0.5, 0.8333, 0.1656], ["Si", 0.5, 0.3333, 0.1656], ["Si", 0.6667, 0.6667, 0.1656], ["Si", 0.8333, 0.0, 0.1656], ["Si", 0.6667, 0.1667, 0.1656], ["Si", 0.8333, 0.5, 0.1656], ["Si", 0.0, 0.8333, 0.1656], ["Si", 0.0, 0.3333, 0.1656], ["C", 1.0, 0.5, 0.1793], ["C", 0.1667, 0.8333, 0.1793], ["C", 0.0, 0.0, 0.1793], ["C", 0.1667, 0.3333, 0.1793], ["C", 0.3333, 0.6667, 0.1793], ["C", 0.3333, 0.1667, 0.1793], ["C", 0.5, 0.5, 0.1793], ["C", 0.6667, 0.8333, 0.1793], ["C", 0.5, 1.0, 0.1793], ["C", 0.6667, 0.3333, 0.1793], ["C", 0.8333, 0.6667, 0.1793], ["C", 0.8333, 0.1667, 0.1793], ["Si", 1.0, 0.5, 0.2208], ["Si", 0.1667, 0.8333, 0.2208], ["Si", 0.0, 0.0, 0.2208], ["Si", 0.1667, 0.3333, 0.2208], ["Si", 0.3333, 0.6667, 0.2208], ["Si", 0.3333, 0.1667, 0.2208], ["Si", 0.5, 0.5, 0.2208], ["Si", 0.6667, 0.8333, 0.2208], ["Si", 0.5, 1.0, 0.2208], ["Si", 0.6667, 0.3333, 0.2208], ["Si", 0.8333, 0.6667, 0.2208], ["Si", 0.8333, 0.1667, 0.2208], ["C", 0.1667, 0.6667, 0.2346], ["C", 0.3333, 0.0, 0.2346], ["C", 0.1667, 0.1667, 0.2346], ["C", 0.3333, 0.5, 0.2346], ["C", 0.5, 0.8333, 0.2346], ["C", 0.5, 0.3333, 0.2346], ["C", 0.6667, 0.6667, 0.2346], ["C", 0.8333, 0.0, 0.2346], ["C", 0.6667, 0.1667, 0.2346], ["C", 0.8333, 0.5, 0.2346], ["C", 0.0, 0.8333, 0.2346], ["C", 0.0, 0.3333, 0.2346], ["H", 0.1667, 0.6667, 0.2581], ["H", 0.3333, 0.0, 0.2581], ["H", 0.1667, 0.1667, 0.2581], ["H", 0.3333, 0.5, 0.2581], ["H", 0.5, 0.8333, 0.2581], ["H", 0.5, 0.3333, 0.2581], ["H", 0.6667, 0.6667, 0.2581], ["H", 0.8333, 0.0, 0.2581], ["H", 0.6667, 0.1667, 0.2581], ["H", 0.8333, 0.5, 0.2581], ["H", 0.0, 0.8333, 0.2581], ["H", 0.0, 0.3333, 0.2581], ["O", 0.3665, 0.4741, 0.7989], ["O", 0.1583, 0.8472, 0.9631], ["Ti", 0.7113, 0.3945, 0.9266], ["Ti", 0.6785, 0.9876, 0.9433], ["Ta", 0.0009, 0.1517, 0.6667], ["Ta", 0.442, 0.3555, 0.8121], ["O", 0.0104, 0.0024, 0.9652], ["Ta", 0.5489, 0.7423, 0.7193], ["O", 0.5185, 0.0768, 0.8535], ["O", 0.129, 0.4294, 0.7648], ["O", 0.1435, 0.6048, 0.8081], ["Ti", 0.1378, 0.4873, 0.6637], ["O", 0.3279, 0.1681, 0.799], ["O", 0.8557, 0.3592, 0.9157], ["N", 0.4888, 0.6726, 0.9148], ["O", 0.7902, 0.4643, 0.6875], ["O", 0.8167, 0.2406, 0.8618], ["N", 0.4841, 0.1868, 0.741], ["O", 0.0611, 0.7094, 0.7598], ["O", 0.1599, 0.34, 0.9642], ["Ti", 0.0315, 0.5317, 0.7745], ["N", 0.4974, 0.5227, 0.9617], ["O", 0.6289, 0.9261, 0.7343], ["O", 0.9099, 0.4358, 0.7387], ["O", 0.3569, 0.9237, 0.8034], ["N", 0.1622, 0.3254, 0.6402], ["O", 0.197, 0.0165, 0.7436], ["O", 0.6191, 0.9889, 0.902], ["O", 0.6376, 0.9187, 0.8212], ["O", 0.3537, 0.1772, 0.6363], ["Ta", 0.5317, 0.0424, 0.7225], ["N", 0.4947, 0.383, 0.8521], ["O", 0.4963, 0.8289, 0.685], ["Ta", 0.5231, 0.5086, 0.8829], ["O", 0.8073, 0.6661, 0.9637], ["N", 0.0228, 0.5006, 0.6382], ["Ta", 0.3187, 0.4863, 0.7585], ["O", 0.5564, 0.6356, 0.7553], ["N", 0.4912, 0.4948, 0.6372], ["O", 0.0056, 0.0171, 0.6376], ["O", 0.8554, 0.4218, 0.7921], ["O", 0.9574, 0.1839, 0.9074], ["O", 0.5787, 0.2516, 0.9051], ["Ti", 0.032, 0.8303, 0.7383], ["Ti", 0.5123, 0.179, 0.6584], ["Ti", 0.5139, 0.7914, 0.8834], ["O", 0.3126, 0.153, 0.9632], ["N", 0.3581, 0.5098, 0.6822], ["Ti", 0.318, 0.1875, 0.7176], ["O", 0.3454, 0.7348, 0.865], ["O", 0.1896, 0.8368, 0.6369], ["O", 0.1437, 0.408, 0.8544], ["O", 0.0974, 0.9973, 0.9077], ["O", 0.449, 0.28, 0.6871], ["O", 0.5906, 0.1598, 0.7895], ["Ti", 0.1792, 0.5918, 0.8461], ["O", 0.5362, 0.9997, 0.9634], ["O", 0.6811, 0.5446, 0.9094], ["Ti", 0.7321, 0.8276, 0.8345], ["O", 0.3566, 0.3931, 0.9063], ["O", 0.3181, 0.647, 0.9641], ["Ti", 0.9377, 0.0073, 0.8961], ["N", 0.6673, 0.8381, 0.9653], ["Ti", 0.9929, 0.3638, 0.8792], ["Ti", 0.3593, 0.0434, 0.7718], ["Ti", 0.6763, 0.6958, 0.9415], ["Ta", 0.712, 0.3416, 0.7619], ["Ti", 0.6879, 0.0113, 0.6589], ["O", 0.3523, 0.6416, 0.7333], ["O", 0.6099, 0.427, 0.7903], ["Ti", 0.5355, 0.0167, 0.8164], ["O", 0.7247, 0.1967, 0.7368], ["N", 0.6582, 0.6826, 0.6918], ["Ta", 0.3405, 0.5135, 0.9373], ["O", 0.7826, 0.8712, 0.9165], ["O", 0.6528, 0.8363, 0.6362], ["O", 0.17, 0.1709, 0.6895], ["O", 0.1945, 0.6702, 0.6853], ["O", 0.1405, 0.4567, 0.9163], ["N", 0.9978, 0.3228, 0.6881], ["O", 0.8856, 0.9548, 0.8582], ["Ti", 0.9987, 0.3389, 0.9409], ["O", 0.9874, 0.4706, 0.9651], ["O", 0.6657, 0.3364, 0.9639], ["Ti", 0.3367, 0.3499, 0.6623], ["Ti", 0.6471, 0.1568, 0.8814], ["O", 0.3841, 0.9145, 0.7475], ["Ti", 0.8442, 0.3316, 0.7034], ["Ti", 0.1561, 0.0005, 0.9453], ["O", 0.8324, 0.6713, 0.6384], ["Ti", 0.5042, 0.6459, 0.6594], ["O", 0.32, 0.3335, 0.7396], ["O", 0.3729, 0.9988, 0.6909], ["O", 0.7529, 0.7141, 0.808], ["O", 0.3443, 0.6801, 0.6371], ["O", 0.0228, 0.5434, 0.8687], ["O", 0.8668, 0.8092, 0.7533], ["Ta", 0.8099, 0.6435, 0.6792], ["O", 0.6543, 0.1553, 0.6851], ["O", 0.8244, 0.0144, 0.6851], ["N", 0.5935, 0.697, 0.8614], ["O", 0.6491, 0.3156, 0.6357], ["Ta", 0.3186, 0.8318, 0.6648], ["N", 0.8348, 0.1471, 0.6376], ["O", 0.8333, 0.1545, 0.9638], ["Ti", 0.7201, 0.6425, 0.77], ["N", 0.4997, 0.0045, 0.6388], ["O", 0.7258, 0.5112, 0.7442], ["O", 0.9768, 0.7759, 0.6995]]}, "definitions": "The barrier for holes is the channel's valence edge less the insulator's, and that for electrons is the insulator's conduction edge less the channel's. By our own rule, the glass's valence edge passes over one filled level for every 20 anions, which in oxides usually puts it 0.2 to 0.7 eV under the highest, and with nitrogen can put it further. Its conduction edge passes over up to as many empty levels that are spread over fewer than ten atoms.", "run_times": ["r²SCAN and HSE06 on the channel's crystal (8 atoms): 8 s on 16 vCPUs (Intel Xeon).", "melt, quench and vibrations of the glass with PET-MAD, 6 runs (109 atoms): 1,966 to 2,389 s each on 4 vCPUs (AMD EPYC).", "r²SCAN relaxation of the glass in the DFT code, 6 runs (109 atoms): 270 to 823 s each on 16 vCPUs (AMD EPYC).", "levels of the glass in the DFT code, once with HSE06 and twice with dielectric-dependent PBE0, 6 runs (109 atoms): 324 to 640 s each on 16 vCPUs (AMD EPYC, Intel Xeon).", "melt and quench of the insulator on the channel with PET-MAD, 10 runs (277 atoms): 812 to 1,460 s each on 16 vCPUs (AMD EPYC, Intel Xeon).", "r²SCAN relaxation of the stack in the DFT code, 10 runs (373 atoms): 227 to 1,441 s each on 16 vCPUs (AMD EPYC, Intel Xeon)."]}